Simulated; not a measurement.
{"formula": "Ag2Co2F7", "space_group": "I4_1/amd", "property": "Bader charges", "method": {"name": "r²SCAN+U (U = 2.3 eV on Co), with Bader's analysis of the density", "program": "our DFT code", "known_error": "In our tests on over 100 crystals, our DFT code's and VASP's mean charges of an element differed by 0.01 e in the median, and by about 0.3 e at most, in perchlorates, where our DFT code's match a calculation with all the electrons."}, "notes": ["Sites are numbered by element in the order of the structure's list, and are given only where an element's atoms differ by 0.05 e or more.", "A Bader charge is not an oxidation state: in a salt it's usually smaller, and in an alloy it also counts how the atoms share the space.", "Our own script averages the atoms' charges, and gives any maximum of the density on a bond between two like atoms of a non-metal or metalloid to those atoms.", "Electrons between the atoms, as in an electride, count as an atom's unless the density has a maximum there.", "The remaining notes are on the crystal's structure and ground state.", "r²SCAN+U can choose the wrong magnetic order, or give one to a crystal that really has none.", "With a U, an order of the d orbitals can distort a crystal far more than it really does."], "caution": "The crystal's structure or ground state is in some doubt; see the notes after the results.", "values": {"mean_charges_e": {"Ag": 0.94, "Co": 1.7, "F": -0.75}, "charges_of_unlike_sites_e": {"F1": -0.69, "F2": -0.76, "F3": -0.77}, "mean_basin_volumes_Å3": {"Ag": 17.7, "Co": 8.5, "F": 12.8}}, "structure": {"origin_choice": 2, "cell": {"a": 7.412, "c": 10.355}, "sites": [["Ag", "8c", 0, 0, 0], ["Co", "8d", 0, 0, 0.5], ["F", "4a", 0, 0.75, 0.125], ["F", "8e", 0, 0.25, 0.1795], ["F", "16g", 0.3009, 0.5509, 0.875]], "relaxed_in": "r²SCAN+U (U = 2.3 eV on Co)", "starting_structure": "a guess, made by putting other elements into another crystal's structure, and relaxing or resizing it with learned potentials"}, "ground_state": {"method": "r²SCAN+U", "program": "our DFT code", "energy_above_hull_meV_per_atom": 0, "magnetic_order": "antiferromagnetic"}, "notes_on_the_results": {"notes": ["The remaining notes are on the crystal's structure and ground state.", "The crystal's relaxation began in space group Fd-3m with 22 atoms in the primitive cell, and didn't keep that symmetry.", "The ground state's Fermi level lies about 0.3 eV below a gap of about 2.2 eV, with 2 holes between them for every 22 atoms.", "The crystal comes out as a metal with its U, which suits insulators: a U favours moments, and an order of charges or orbitals that would open a gap can be missed."]}, "run_times": {"this_property": ["Our DFT code, r²SCAN+U single point with Bader charges (22 atoms, 7×7×7 k-mesh, spin-polarised): 1.7 min on 16 vCPUs (AMD EPYC)."]}}